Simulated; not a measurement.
{"series": "Au in place of B at the dislocations of BAs", "what_changes": "the dislocation", "about": "These values are gathered from the members' own records, and the series may have further members that aren't given here. A pair of members is compared in the methods that have both. The methods disagree on it if two put it in opposite orders, each by more than any stated margin, and it's otherwise too close to tell if one is within that margin. Signs are counted likewise. A percentage is null where the mean size is within the margin. Agreement between methods doesn't show that they're right.", "quantities": [{"quantity": "the binding energy at the best place found, with the Fermi level at mid-gap unless a note says otherwise, in eV (positive for attraction)", "methods_and_checks": ["Plane-wave PAW DFT, on periodic arrays of dislocations 1 to 4 nm apart. r²SCAN relaxed the structures, and the other methods are single points. This kind of calculation missed its small check against measurements. In Si, r²SCAN binds neutral O 44% and neutral B 90% more strongly than measured, and neutral Au 53% more weakly, though measurements average over sites. A weaker check of sites, mostly against images of nitride alloys, passed with 9 of 10: in eight cases in GaN, AlN and diamond (four from one experiment) r²SCAN puts the solute on the observed side of the core, as its size alone would, and in GaN it picks the dislocation that gathers more Al, but not the one that gathers more Mg. Binding energies in other hosts, and the charge levels, are unchecked."], "members": [{"member": "90° Shockley partial (As core; double period)", "note": "Its charge is −2 at the core and 0 in the perfect crystal. Its Fermi level is 15% of the way up the gap. Its record lists doubts.", "r²SCAN": 2.8, "HSE06": 2.51, "dielectric-dependent r²SCAN hybrid": 2.54}, {"member": "90° Shockley partial (B core; double period)", "note": "Its charge is 0 at the core and −1 in the perfect crystal. In r²SCAN the clean cell would itself take up charge at that Fermi level, so the neutral line isn't the true reference there.", "r²SCAN": 2.04, "HSE06": 2.1, "dielectric-dependent r²SCAN hybrid": 2.05}, {"member": "30° Shockley partial (As core)", "note": "Its charge is −1 at the core and −1 in the perfect crystal. In r²SCAN the clean cell would itself take up charge at that Fermi level, so the neutral line isn't the true reference there. Its record lists other doubts.", "r²SCAN": 2.0, "HSE06": 2.03, "dielectric-dependent r²SCAN hybrid": 2.04}, {"member": "30° Shockley partial (B core)", "note": "Its charge is 0 at the core and −1 in the perfect crystal. In r²SCAN the clean cell would itself take up charge at that Fermi level, so the neutral line isn't the true reference there.", "r²SCAN": 1.82, "HSE06": 1.86, "dielectric-dependent r²SCAN hybrid": 1.82}], "agreement": {"margin": 0.03, "all methods": {"on_each_member's_sign": {"agree": 4, "disagree": 0}, "on_each_pair's_order": {"agree": 5, "disagree": 0, "too_close_to_tell": 1}}, "HSE06 against r²SCAN": {"on_each_member's_sign": {"agree": 4, "disagree": 0}, "on_each_pair's_order": {"agree": 6, "disagree": 0}, "mean_difference": -0.04, "mean_absolute_difference_as_percent_of_the_mean_size": 4.8, "mean_absolute_difference_in_changes_between_members_as_percent_of_their_mean_size": 35.6}, "dielectric-dependent r²SCAN hybrid against r²SCAN": {"on_each_member's_sign": {"agree": 4, "disagree": 0}, "on_each_pair's_order": {"agree": 5, "disagree": 0, "too_close_to_tell": 1}, "mean_difference": -0.0525, "mean_absolute_difference_as_percent_of_the_mean_size": 3.6, "mean_absolute_difference_in_changes_between_members_as_percent_of_their_mean_size": 30.5}}}]}